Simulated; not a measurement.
{"formula": "Hf5Si4", "space_group": "P4_12_12", "property": "lattice thermal conductivity", "of": {"temperature_K": 300}, "method": {"name": "the phonons' Boltzmann equation with three-phonon, four-phonon and isotope scattering but none by electrons, and wave-like tunnelling between branches, on forces from r²SCAN", "program": "The DFT code, phono3py 4.13 and FourPhonon 1.3, with our own scripts for the force constants", "known_error": "In our test on six metals, against the lattice's part in published calculations that have the electrons' scattering, three came within 15% and three were about 2 to 4 times too high, and four carbides and nitrides that we checked for their high values were 4 to 9 times too high."}, "notes": ["The conductivity is a mean over directions, for the perfect lattice as it is at 0 K, whether or not that survives to this temperature.", "The force constants were fitted to the forces in 40 randomly displaced supercells, without the long-range forces of Born charges, which need a gap.", "In r²SCAN the crystal has no gap, or one of under 0.1 eV. Heat that electrons carry, which is most of a good metal's, is left out, and so is their scattering of phonons. In our test, InAs, InSb and black phosphorus, whose calculated gaps are under 0.1 eV, came within 13% of their measured conductivities. Cu, TiC and θ-TaN came within 15% of the lattice's part in published calculations that have that scattering, but W was 4 times as high. Al was about 2 to 3.5 times as high as published even without it. TiN, HfN, TaC and NbC, which were checked for their high values, were 4 to 9 times as high as published lattice parts.", "The strongest bonds set the cubic forces' share, which says little of a loosely held atom.", "The carriers' medians are weighted by the heat that each mode carries, and that of the free path needn't be the product of the other two. These medians follow whichever modes still carry the heat, so more scattering can raise them.", "Branches are counted from the lowest at each wavevector.", "The phonons' mesh has 147 wavevectors, and a listed mode's share of the heat is that of all its equivalent wavevectors together. The modes nearest Γ also stand for the longer waves that the mesh misses, so their shares, and those of the lowest frequencies, depend on the mesh.", "Tunnelling between branches is in the conductivity, and is left out of the shares of the heat and of the medians.", "The grains' walls are taken to scatter every phonon. The values by axis within one grain have the bulk crystal's tunnelling.", "An element's sites are numbered in the order in which the structure lists them.", "The heat capacity and the diffusivity too are the vibrations' alone.", "The supercells' electrons are smeared by 0.2 eV, which weakens any anomaly that comes from the Fermi surface.", "Wavevectors q are in the reciprocal axes of the conventional cell.", "The values leave out spin–orbit coupling."], "caution": "Some of these results are doubtful; see the notes after them.", "structure": {"cell": {"a": 7.036, "c": 12.838}, "sites": [["Hf", "4a", 0.1745, 0.1745, 0], ["Hf", "8b", 0.0007, 0.8533, 0.1235], ["Hf", "8b", 0.002, 0.6524, 0.7165], ["Si", "8b", 0.0484, 0.3016, 0.8132], ["Si", "8b", 0.1464, 0.7958, 0.9271]], "relaxed_in": "r²SCAN", "starting_structure": "a calculated one from the Materials Project"}, "values": {"conductivity_W_per_m_K": 9.3, "conductivity_by_axis_W_per_m_K": {"a": 10, "b": 10, "c": 7.6}, "isotopically_pure_conductivity_W_per_m_K": 9.3, "conductivity_in_100_nm_grains_W_per_m_K": 4.1, "conductivity_by_axis_within_one_100_nm_grain_W_per_m_K": {"a": 4.3, "b": 4.3, "c": 3.6}, "frequency_below_which_heat_is_carried_in_100_nm_grains_cm-1": {"50%": 62, "90%": 92}, "percent_of_heat_by_the_lowest_three_branches_in_100_nm_grains": 61, "lattice_thermal_diffusivity_mm2_per_s": 4.4, "isochoric_heat_capacity_MJ_per_m3_K": 2.11, "heat_carriers": {"median_free_path_nm": 130, "median_speed_km_per_s": 2.8, "median_lifetime_ps": 45, "percent_of_heat_capacity_that_carries_half_the_heat": 0.71}, "frequency_below_which_heat_is_carried_cm-1": {"50%": 53, "90%": 78}, "percent_of_heat_by_frequency_cm-1": {"0 to 40": 28, "40 to 50": 15, "50 to 60": 14, "60 to 70": 20, "70 to 80": 15, "80 to 90": 4, "over 90": 5}, "percent_of_heat_by_branch": {"1": 20, "2": 23, "3": 27, "4": 10, "5": 11, "6": 2, "7 to 108": 7}, "modes_that_carry_the_most_heat": [{"branch": 3, "at": "q = (1/7, 0, 0)", "equivalent_wavevectors": 4, "frequency_cm-1": 35, "speed_km_per_s": 5.0, "lifetime_ps": 110, "percent_of_heat": 8.4}, {"branch": 3, "at": "q = (1/7, 1/7, 0)", "equivalent_wavevectors": 4, "frequency_cm-1": 49, "speed_km_per_s": 4.6, "lifetime_ps": 70, "percent_of_heat": 4.2}, {"branch": 5, "at": "q = (1/7, 1/7, 1/3)", "equivalent_wavevectors": 8, "frequency_cm-1": 62, "speed_km_per_s": 4.0, "lifetime_ps": 45, "percent_of_heat": 4.2}, {"branch": 4, "at": "q = (1/7, 0, 1/3)", "equivalent_wavevectors": 8, "frequency_cm-1": 53, "speed_km_per_s": 3.7, "lifetime_ps": 41, "percent_of_heat": 3.7}, {"branch": 3, "at": "q = (2/7, 1/7, 0)", "equivalent_wavevectors": 8, "frequency_cm-1": 71, "speed_km_per_s": 3.4, "lifetime_ps": 56, "percent_of_heat": 3.0}, {"branch": 5, "at": "q = (2/7, 0, 1/3)", "equivalent_wavevectors": 8, "frequency_cm-1": 74, "speed_km_per_s": 3.3, "lifetime_ps": 53, "percent_of_heat": 2.8}, {"branch": 2, "at": "q = (1/7, 0, 1/3)", "equivalent_wavevectors": 8, "frequency_cm-1": 33, "speed_km_per_s": 2.9, "lifetime_ps": 48, "percent_of_heat": 2.7}, {"branch": 1, "at": "q = (1/7, 0, 1/3)", "equivalent_wavevectors": 8, "frequency_cm-1": 33, "speed_km_per_s": 2.9, "lifetime_ps": 47, "percent_of_heat": 2.7}], "heat_capacity_weighted_anharmonic_linewidth_percent_of_frequency": 0.68, "cubic_forces_at_classical_thermal_displacements_percent_of_harmonic": 12, "four_phonon_percent_of_heat_carrying_phonons_scattering": 5, "tunnelling_percent_of_conductivity": 2}, "ground_state": {"method": "r²SCAN", "program": "dft", "energy_above_hull_meV_per_atom": 6, "magnetic_order": "none"}, "notes_on_the_results": {"notes": ["Its phonons live so long that scattering by electrons, which is left out, may well dominate. So the conductivity may be several times too high, and fall too fast with temperature.", "The conductivity would be 5% higher without four-phonon scattering, and 1% higher in the relaxation-time approximation.", "Our own correction for the longest sound waves, which phono3py's mesh samples poorly, gives 16% of the conductivity.", "Tunnelling isn't calculated again for the mean values without four-phonon scattering, with one isotope of each element and in grains, but is held at 0.16 W/(m K).", "By the fitted force constants, the lowest optical mode at Γ is 64 cm⁻¹, moving the atoms mostly perpendicular to c, with 92% of its kinetic energy on Hf (52% on Hf2 and 25% on Hf3); and the lowest mode of the waves that double the cell, at Z, is 36 cm⁻¹, moving the atoms mostly perpendicular to c, with 90% of its kinetic energy on Hf (38% on Hf2 and 35% on Hf3) and 10% on Si. Under 40 cm⁻¹ the fit can be off by tens of cm⁻¹, and can hide a weak instability.", "A separate calculation of its harmonic spectrum, by frozen waves, found no imaginary mode at its own wavevectors.", "The remaining notes are on the crystal's structure and ground state.", "Learned potentials relaxed some other structures of this formula and put them higher, and DFT didn't calculate them, so one may still be lower."]}, "run_times": {"this_property": ["Drawing of randomly displaced supercells: 3 s on 4 vCPUs (Intel Xeon).", "r²SCAN single point, 44 runs: from 2.4 min (108 atoms, 12 k-points) to 11 min (180 atoms, 15 k-points) on 16 vCPUs (AMD EPYC), summing to 3.7 h.", "phono3py and FourPhonon, phonon Boltzmann transport with three-phonon scattering and randomly sampled four-phonon processes, after a fit of force constants to given forces (36 atoms, 147 three-phonon q-points): 5.0 min on 16 vCPUs (AMD EPYC).", "Together these used 61 vCPU-hours."]}}